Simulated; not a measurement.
{"formula": "CaCu5In", "space_group": "I-4m2", "property": "relaxed structure and formation energy", "method": {"name": "r²SCAN", "program": "dft", "known_error": "On alloys and other crystals with few anions or none in our tests, it missed measured formation enthalpies by 0.05 eV per atom and volumes by 1.5% on average. Its competing phases and elements may have used any of our builds. Put on one zero, their energies agreed within 0.13 meV per atom in nine of ten, but about one magnetic run in fifty ended in another state."}, "notes": ["A learned potential took the relaxation's first steps, and DFT finished it. No distortion of lower symmetry was looked for, except any that an order of spins or orbitals brings, so the crystal may be unstable against one.", "The hull is built from a list of measured and predicted phases of these elements, in the same method. Most of those were relaxed by a learned potential and then loosely by DFT, which in a few left the potential's cell as it was.", "In our tests the cohesive energies of 22 transition metals missed by 0.4 eV per atom on average, and a compound carries its elements' errors in proportion.", "The states at the Fermi level are averaged over about 0.1 eV.", "A label such as Cu1 counts that element's sites, in the structure's order.", "The formation energy is relative to fcc Ca, fcc Cu and tetragonal In.", "Our list of phases has no other structure of this formula, so none was compared."], "structure": {"cell": {"a": 6.531, "c": 5.107}, "sites": [["Ca", "2a", 0, 0, 0], ["Cu", "2c", 0, 0.5, 0.25], ["Cu", "8g", 0.3135, 0.3135, 0], ["In", "2d", 0, 0.5, 0.75]], "relaxed_in": "r²SCAN", "before_relaxation": {"source": "a guess, made by putting other elements into a structure that a learned potential had relaxed, and scaling its cell", "space_group": "I-4m2", "cell": {"a": 6.679, "c": 5.061}, "sites": [["Ca", "2a", 0, 0, 0], ["Cu", "2c", 0, 0.5, 0.25], ["Cu", "8g", 0.305, 0.305, 0], ["In", "2d", 0, 0.5, 0.75]]}}, "values": {"formation_energy_eV_per_atom": -0.078, "energy_above_hull_meV_per_atom": 99, "cohesive_energy_eV_per_atom": 3.5, "band_gap_eV": 0.0, "states_at_fermi_level_per_eV_per_atom": 0.35, "unenhanced_sommerfeld_coefficient_mJ_per_K2_per_mol_of_atoms": 0.83, "density_g_per_cm3": 7.21, "volume_Å3_per_atom": 15.56, "magnetic_order": "none", "dimensions_of_bonding": 3, "is_polar": false, "nearest_neighbours_Å": {"Cu–Cu": 2.44, "Cu–In": 2.55, "Ca–Cu": 2.9}, "neighbours": {"Ca": "12 Cu (4 at 2.90 and 8 at 3.08 Å)", "Cu1": "2 In at 2.55 Å and 8 Cu at 2.70 Å", "Cu2": "6 Cu (2 at 2.44, 2 at 2.70 and 2 at 2.81 Å), 2 In at 2.70 Å and 3 Ca (1 at 2.90 and 2 at 3.08 Å)", "In": "10 Cu (2 at 2.55 and 8 at 2.70 Å)"}, "shortest_distances_of_other_pairs_Å": {"Ca–In": 3.51}, "lowest_mixture_of_other_formulas": [{"formula": "CaCu5", "space_group": "P6/mmm", "share_of_atoms": 0.429, "formation_energy_eV_per_atom": -0.115, "structure_is_from": "the Materials Project"}, {"formula": "Cu", "share_of_atoms": 0.357}, {"formula": "CaIn2", "space_group": "P6_3/mmc", "share_of_atoms": 0.214, "formation_energy_eV_per_atom": -0.594, "structure_is_from": "the Materials Project"}], "energy_above_that_mixture_meV_per_atom": 99}, "notes_on_the_results": {"notes": ["No lower state came from starting with parallel spins."]}, "run_times": {"relaxation_and_ground_state": ["The learned potential PET-MAD, first guess at the structure, which DFT may not use (7 atoms): 10 s on 4 vCPUs (Intel Xeon).", "r²SCAN single point, 5 runs (7 atoms): from 14 s (96 k-points, spin-polarised) to 27 s (864 k-points) on 4 vCPUs (Intel Xeon), summing to 94 s.", "r²SCAN relaxation (7 atoms, 320 k-points, 4 steps): 20 s on 4 vCPUs (Intel Xeon).", "r²SCAN single point with band energies (7 atoms, 8×8×8 k-mesh, bands at 216 k-points): 48 s on 4 vCPUs (Intel Xeon).", "Together these used 11 vCPU-minutes."]}}